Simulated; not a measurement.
{"formula": "C18H14CuN8O8S2", "space_group": "P-1", "property": "relaxed structure and formation energy", "method": {"name": "r²SCAN+rVV10", "program": "dft", "known_error": "On molecular and organic crystals with hydrogen in our tests, none with a Hubbard U, it put 14 formation energies 0.1 eV per atom below their measured enthalpies, and made volumes 5% too small, on average. Its competing phases and elements may have used any of our builds. Put on one zero, their energies agreed within 0.13 meV per atom in nine of ten, but about one magnetic run in fifty ended in another state."}, "notes": ["The hull is built from a list of measured and predicted phases of these elements, in the same method. Most of those were relaxed by a learned potential and then loosely by DFT, which in a few left the potential's cell as it was.", "In our tests the cohesive energies of 22 transition metals missed by 0.4 eV per atom on average, and a compound carries its elements' errors in proportion.", "The formation energy leaves out zero-point energy, which matters with so much hydrogen, and in our tests those of compounds rich in N–H bonds lay 0.06 to 0.19 eV per atom below their measured enthalpies.", "The cohesive energy is relative to free atoms, and not to free molecules.", "An organic compound can lie far above the hull and still keep, since its bonds change only over high barriers.", "The groups are judged by their atoms' distances, and leave out bonds to metals.", "A label such as C1 counts that element's sites, in the structure's order.", "The formation energy is relative to fcc Cu, graphite, O₂ molecules, N₂ molecules, H₂ molecules and orthorhombic S₈.", "Our list of phases has no other structure of this formula, so none was compared.", "r²SCAN binds monovalent Cu in oxides too weakly against divalent Cu and the metal, by about 0.1 eV for each Cu atom in our test against measurement. So it makes Cu₂O unstable against CuO and Cu, though the real one is stable.", "Without a U, the gap in r²SCAN+rVV10 of a compound with moments on an open d shell can be several times too narrow.", "r²SCAN+rVV10 can choose the wrong magnetic order, or give one to a crystal that really has none."], "caution": "Some of these results are doubtful; see the notes after them.", "structure": {"cell": {"a": 6.318, "b": 7.949, "c": 10.889, "alpha": 72.01, "beta": 85.49, "gamma": 83.35}, "sites": [["Cu", "1a", 0, 0, 0], ["C", "2i", 0.0832, 0.4719, 0.6945], ["C", "2i", 0.1067, 0.453, 0.354], ["C", "2i", 0.1079, 0.748, 0.5151], ["C", "2i", 0.1892, 0.3043, 0.0324], ["C", "2i", 0.3344, 0.0159, 0.7286], ["C", "2i", 0.3329, 0.3733, 0.09], ["C", "2i", 0.3488, 0.829, 0.1391], ["C", "2i", 0.3529, 0.0232, 0.1247], ["C", "2i", 0.4959, 0.0949, 0.1813], ["O", "2i", 0.1463, 0.0187, 0.7735], ["O", "2i", 0.1931, 0.7938, 0.0848], ["O", "2i", 0.3987, 0.0866, 0.6137], ["O", "2i", 0.489, 0.7194, 0.1976], ["N", "2i", 0.0918, 0.2968, 0.4537], ["N", "2i", 0.1587, 0.8901, 0.4206], ["N", "2i", 0.2018, 0.1308, 0.0509], ["N", "2i", 0.4854, 0.27, 0.163], ["H", "2i", 0.0509, 0.9434, 0.3495], ["H", "2i", 0.0653, 0.3853, 0.9714], ["H", "2i", 0.1186, 0.3479, 0.7684], ["H", "2i", 0.2181, 0.2212, 0.5082], ["H", "2i", 0.2605, 0.5025, 0.3227], ["H", "2i", 0.3177, 0.9094, 0.4033], ["H", "2i", 0.3228, 0.5148, 0.0777], ["S", "2i", 0.2877, 0.5964, 0.6136]], "relaxed_in": "r²SCAN+rVV10", "before_relaxation": {"source": "a measured one from the Crystallography Open Database", "space_group": "P-1", "cell": {"a": 6.35, "b": 8.004, "c": 11.148, "alpha": 71.78, "beta": 85.99, "gamma": 83.43}, "sites": [["Cu", "1a", 0, 0, 0], ["C", "2i", 0.0788, 0.4793, 0.6935], ["C", "2i", 0.108, 0.4482, 0.3571], ["C", "2i", 0.1075, 0.7479, 0.5123], ["C", "2i", 0.1929, 0.3017, 0.0359], ["C", "2i", 0.331, 0.0223, 0.7314], ["C", "2i", 0.3365, 0.3687, 0.0933], ["C", "2i", 0.3486, 0.8274, 0.1369], ["C", "2i", 0.3541, 0.0204, 0.1246], ["C", "2i", 0.4976, 0.0904, 0.1809], ["O", "2i", 0.146, 0.0288, 0.7766], ["O", "2i", 0.1936, 0.7943, 0.0817], ["O", "2i", 0.3931, 0.0909, 0.6186], ["O", "2i", 0.4864, 0.7175, 0.1949], ["N", "2i", 0.0904, 0.2957, 0.459], ["N", "2i", 0.162, 0.8849, 0.4176], ["N", "2i", 0.2027, 0.13, 0.0523], ["N", "2i", 0.4888, 0.2637, 0.1648], ["H", "2i", 0.069, 0.925, 0.3585], ["H", "2i", 0.0873, 0.3798, 0.9845], ["H", "2i", 0.0964, 0.3754, 0.7639], ["H", "2i", 0.195, 0.239, 0.507], ["H", "2i", 0.2388, 0.4959, 0.3267], ["H", "2i", 0.2979, 0.895, 0.402], ["H", "2i", 0.3258, 0.4922, 0.0814], ["S", "2i", 0.285, 0.6001, 0.614]]}}, "values": {"formation_energy_eV_per_atom": -0.308, "energy_above_hull_meV_per_atom": 223, "cohesive_energy_eV_per_atom": 5.07, "band_gap_eV": 1.66, "gap_is_direct": false, "least_direct_gap_eV": 1.75, "density_g_per_cm3": 1.92, "volume_Å3_per_atom": 10.12, "magnetic_order": "ferromagnetic", "kind_of_order_is_decided_in_this_method": false, "net_moment_μB_per_formula_unit": 1.0, "covalent_groups_of_non_metals_per_formula_unit": {"C3H5N2S": 2, "C6H2N2O4": 2}, "dimensions_of_bonding": 0, "is_polar": false, "nearest_neighbours_Å": {"N–H": 1.03, "C–H": 1.08, "C–O": 1.23, "C–N": 1.32, "C–S": 1.72, "Cu–N": 1.95}, "neighbours": {"Cu": "2 N at 1.95 Å and 4 O (2 at 1.95 and 2 at 2.53 Å)", "C1": "1 H at 1.08 Å, 1 C at 1.35 Å and 1 S at 1.73 Å (C–C–S 111°)", "C2, C4 and C6": "1 H at 1.08 to 1.09 Å, 1 C at 1.35 to 1.39 Å and 1 N at 1.32 to 1.38 Å (C–C–N 113 to 122°)", "C3": "2 N at 1.32 and 1.34 Å (124° apart) and 1 S at 1.72 Å", "C5 and C7": "2 O at 1.23 to 1.29 Å (126 to 127° apart) and 1 C at 1.51 to 1.52 Å", "C8 and C9": "1 N at 1.34 Å and 2 C at 1.39 to 1.52 Å", "O1": "1 C at 1.25 Å and 1 Cu at 2.53 Å (C–O–Cu 130°)", "O2": "1 C at 1.29 Å and 1 Cu at 1.95 Å (C–O–Cu 115°)", "O3 and O4": "1 C at 1.23 to 1.26 Å", "N1": "1 H at 1.05 Å and 2 C at 1.34 and 1.38 Å (C–N–C 114°)", "N2": "2 H at 1.03 Å (121° apart) and 1 C at 1.32 Å", "N3": "2 C at 1.32 and 1.34 Å (120° apart) and 1 Cu at 1.95 Å", "N4": "2 C at 1.33 and 1.34 Å (118° apart)", "H1 and H6": "1 N at 1.03 Å, facing 1 O at 1.79 to 1.83 Å (N–H···O 166 to 172°)", "H2, H3, H5 and H7": "1 C at 1.08 to 1.09 Å", "H4": "1 N at 1.05 Å, facing 1 O at 1.71 Å (N–H···O 172°)", "S": "2 C at 1.72 and 1.73 Å (91° apart)"}, "shortest_distances_of_other_pairs_Å": {"Cu–C": 2.75}, "lowest_mixture_of_other_formulas": [{"formula": "C", "share_of_atoms": 0.314}, {"formula": "(NH4)2SO4", "space_group": "Pna2_1", "share_of_atoms": 0.294, "formation_energy_eV_per_atom": -0.92, "structure_is_from": "the Materials Project"}, {"formula": "NH4HCO3", "space_group": "Pccn", "share_of_atoms": 0.196, "formation_energy_eV_per_atom": -0.965, "structure_is_from": "the Materials Project"}, {"formula": "N2", "space_group": "P4_2/mnm", "share_of_atoms": 0.078, "formation_energy_eV_per_atom": -0.047, "structure_is_from": "the Materials Project"}, {"formula": "C3H3O3N3", "space_group": "C2/c", "share_of_atoms": 0.078, "formation_energy_eV_per_atom": -0.711, "structure_is_from": "the Materials Project"}, {"formula": "CuS", "space_group": "R-3m", "share_of_atoms": 0.039, "formation_energy_eV_per_atom": -0.291, "structure_is_from": "our own calculations"}], "energy_above_that_mixture_meV_per_atom": 223}, "measured": ["Measured at 100 K: a = 6.350 Å, b = 8.004 Å, c = 11.148 Å, α = 71.78°, β = 85.99° and γ = 83.43° (Hassanpoor et al., CrystEngComm, 2018; COD 7230684). The relaxed volume is 3.4% smaller. In the measured cell, the relaxed fractional coordinates put every atom but H within 0.10 Å of its measured place, and every H within 0.24 Å. A measured place of H is often rough, above all where it was found with X-rays, which hardly see H and put it too near the atom that it is bonded to."], "notes_on_the_results": {"notes": ["DFT reaches this structure both by itself and after a learned potential has taken the relaxation's first steps. No distortion of lower symmetry was looked for, except any that an order of spins or orbitals brings, so the crystal may be unstable against one.", "Another state ties with parallel spins, which are shown by convention.", "The lowest orders that were compared lie within 1 meV per magnetic atom of each other, so in this method the crystal would order only below about 10 K, if at all, unless other pairs of spins couple more strongly.", "The strongest bonds, judged by their lengths, form separate CuC₁₂O₈N₄H₄ and C₃H₅N₂S groups, and the shortest contact between those is O–H at 1.71 Å. Between atoms other than H it is Cu–O at 2.53 Å.", "The CuS in the mixture lies 8 meV per atom below a measured form, which is in space group P6_3/mmc (COD 9009723).", "The magnetic order is undecided, since the lowest states are too close to rank with confidence.", "The band gap runs from the top of the valence bands at the zone-boundary point k = (0.5, 0, 0.5) in the majority spin to the bottom of the conduction bands at the zone-boundary point k = (0, 0.5, 0) in the other. The least direct gap within one spin lies at the zone-boundary point k = (0.5, 0, 0.5). Here k is in the reciprocal axes of the conventional cell."]}, "run_times": {"relaxation_and_ground_state": ["The learned potential PET-MAD, first guess at the structure, which DFT may not use (51 atoms): 57 s on 4 vCPUs (AMD EPYC).", "r²SCAN+rVV10 single point, 17 runs: from 8 s (51 atoms, 18 k-points, light settings) to 48 s (51 atoms, 18 k-points, spin-polarised) on 16 vCPUs, summing to 4.7 min.", "r²SCAN+rVV10 relaxation, 6 runs (spin-polarised): from 22 s (51 atoms, 18 k-points, 2 steps) to 86 s (51 atoms, 90 k-points, 2 steps) on 16 vCPUs, summing to 5.0 min.", "r²SCAN+rVV10 single point with band energies, 2 runs (51 atoms, 90 k-points, spin-polarised): 44 s (bands at 60 k-points) and 61 s (bands at 111 k-points) on 16 vCPUs (AMD EPYC).", "Together these used 3.1 vCPU-hours."]}}